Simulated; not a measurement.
{"formula": "Au5Si2Bi2", "space_group": "P-1", "property": "relaxed structure and formation energy", "method": {"name": "r²SCAN", "program": "dft", "known_error": "On compounds other than oxides and halides in our tests, it missed measured formation enthalpies by 0.06 eV per atom and volumes by 1.6% on average. Its competing phases and elements may have used any of our builds. Put on one zero, their energies agreed within 0.13 meV per atom in nine of ten, but about one magnetic run in fifty ended in another state."}, "notes": ["DFT took every step of the relaxation. No distortion of lower symmetry was looked for, except any that an order of spins or orbitals brings, so the crystal may be unstable against one.", "The values with spin–orbit coupling rest on a further run, with no atom moved. All the others leave it out.", "The hull is built from a list of measured and predicted phases of these elements, in the same method. Most of those were relaxed by a learned potential and then loosely by DFT, which in a few left the potential's cell as it was.", "In our tests the cohesive energies of 22 transition metals missed by 0.4 eV per atom on average, and a compound carries its elements' errors in proportion.", "Without spin–orbit coupling, which lowers free atoms of Tl, Pb, Bi and Po, the cohesive energy is too high.", "The states at the Fermi level are averaged over about 0.1 eV.", "A label such as Au1 counts that element's sites, in the structure's order.", "The formation energy is relative to fcc Au, diamond Si and rhombohedral Bi.", "Our list of phases has no other structure of this formula, so none was compared."], "caution": "Some of these results are doubtful; see the notes after them.", "structure": {"cell": {"a": 3.486, "b": 7.405, "c": 8.476, "alpha": 113.85, "beta": 100.89, "gamma": 90.99}, "sites": [["Au", "1a", 0, 0, 0], ["Au", "2i", 0.0646, 0.699, 0.1188], ["Au", "2i", 0.24, 0.7821, 0.481], ["Si", "2i", 0.1591, 0.0515, 0.3125], ["Bi", "2i", 0.4044, 0.5737, 0.7727]], "relaxed_in": "r²SCAN", "before_relaxation": {"source": "a calculated one from the Alexandria database", "space_group": "P-1", "cell": {"a": 3.43, "b": 7.52, "c": 8.555, "alpha": 113.62, "beta": 100.69, "gamma": 91.08}, "sites": [["Au", "1a", 0, 0, 0], ["Au", "2i", 0.0599, 0.6955, 0.1185], ["Au", "2i", 0.2424, 0.7779, 0.4796], ["Si", "2i", 0.1538, 0.0449, 0.3114], ["Bi", "2i", 0.4011, 0.586, 0.7703]]}}, "values": {"formation_energy_eV_per_atom": 0.079, "energy_above_hull_meV_per_atom": 92, "cohesive_energy_eV_per_atom": 3.37, "band_gap_eV": 0.0, "states_at_fermi_level_per_eV_per_atom": 0.3, "unenhanced_sommerfeld_coefficient_mJ_per_K2_per_mol_of_atoms": 0.7, "density_g_per_cm3": 12.4, "volume_Å3_per_atom": 21.71, "magnetic_order": "none", "formation_energy_with_spin_orbit_eV_per_atom": 0.083, "band_gap_with_spin_orbit_eV": 0.0, "states_at_fermi_level_with_spin_orbit_per_eV_per_atom": 0.3, "dimensions_of_bonding": 3, "is_polar": false, "nearest_neighbours_Å": {"Au–Si": 2.4, "Au–Bi": 3.06}, "neighbours": {"Au1": "2 Si at 2.47 Å (180° apart), 2 Au at 2.79 Å and 4 Bi (2 at 3.37 and 2 at 3.45 Å)", "Au2": "1 Si at 2.43 Å, 3 Au (1 at 2.78, 1 at 2.79 and 1 at 2.82 Å) and 4 Bi at 3.06 to 3.17 Å", "Au3": "3 Si (2 at 2.40 and 1 at 2.88 Å, the nearest two 93° apart), 1 Au at 2.82 Å and 3 Bi (1 at 3.11, 1 at 3.16 and 1 at 3.38 Å)", "Si": "5 Au (4 at 2.40 to 2.47 and 1 at 2.88 Å)", "Bi": "9 Au at 3.06 to 3.45 Å and 2 Bi at 3.49 Å"}, "shortest_distances_of_other_pairs_Å": {"Si–Si": 3.49, "Si–Bi": 3.53}, "lowest_mixture_of_other_formulas": [{"formula": "AuBi", "space_group": "P6_3/mmc", "share_of_atoms": 0.444, "formation_energy_eV_per_atom": -0.012, "structure_is_from": "Alexandria"}, {"formula": "Au4Si", "space_group": "I-42m", "share_of_atoms": 0.417, "formation_energy_eV_per_atom": -0.019, "structure_is_from": "OQMD"}, {"formula": "Si", "share_of_atoms": 0.139}], "energy_above_that_mixture_meV_per_atom": 92, "lower_form_from_a_second_start": {"space_group": "P-1", "cell": {"a": 4.04, "b": 7.788, "c": 7.363, "alpha": 114.45, "beta": 105.48, "gamma": 90.38}, "sites": [["Au", "1a", 0, 0, 0], ["Au", "2i", 0.0286, 0.6888, 0.0679], ["Au", "2i", 0.2604, 0.7802, 0.5122], ["Si", "2i", 0.1743, 0.0195, 0.3579], ["Bi", "2i", 0.3595, 0.5286, 0.7215]]}}, "notes_on_the_results": {"notes": ["Started from a learned potential's guess instead, DFT relaxes the crystal into another form, with space group P-1 and 22.38 Å³ per atom, which is 17 meV per atom lower, and which the energy above the hull doesn't count.", "Neighbours in that form: Au1 has 2 Si at 2.48 Å and 2 Au at 2.67 Å. Au2 has 1 Si at 2.51 Å, 3 Au (2 at 2.67 and 1 at 2.92 Å) and 4 Bi at 3.00 to 3.40 Å. Au3 has 3 Si (1 at 2.47, 1 at 2.48 and 1 at 2.54 Å), 1 Au at 2.92 Å and 3 Bi (1 at 2.92, 1 at 3.02 and 1 at 3.04 Å). Si has 5 Au at 2.47 to 2.54 Å and 2 Si at 2.92 and 3.00 Å. Bi has 7 Au at 2.92 to 3.40 Å. The shortest Bi–Bi distance is 3.59 Å and Si–Bi 3.68 Å.", "The other values and the later notes are of the crystal, and not of that form.", "No lower state came from starting with parallel or opposed spins."]}, "run_times": {"relaxation_and_ground_state": ["The learned potential PET-MAD, first guess at the structure, which DFT may not use (9 atoms): 17 s on 4 vCPUs (AMD EPYC).", "r²SCAN single point, 2 runs (9 atoms, spin-polarised): 26 s (54 k-points) and 28 s (60 k-points) on 4 vCPUs (Intel Xeon).", "r²SCAN single point, 23 runs: from 5 s (9 atoms, 200 k-points, light settings) to 29 s (18 atoms, 100 k-points, spin-polarised, light settings) on 16 vCPUs, summing to 5.1 min.", "r²SCAN relaxation, 5 runs (9 atoms): from 7 s (72 k-points, 5 steps) to 72 s (504 k-points, 20 steps) on 16 vCPUs (AMD EPYC), summing to 3.2 min.", "r²SCAN single point with band energies (9 atoms, 270 k-points, bands at 642 k-points): 14 s on 16 vCPUs (AMD EPYC).", "r²SCAN single point with density of states (9 atoms, 144 k-points, 1,152-point k-mesh for the density of states): 11 s on 16 vCPUs (AMD EPYC).", "r²SCAN+SOC single point with density of states (9 atoms, 144 k-points, 1,152-point k-mesh for the density of states): 54 s on 16 vCPUs (AMD EPYC).", "Together these used 2.7 vCPU-hours."]}}